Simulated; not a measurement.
{"formula": "Cs2UO2Br4", "space_group": "P2_1/c", "property": "electronic permittivity and Born charges", "method": {"name": "HSE06 perturbation theory, with the ions held, on the structure from r²SCAN+rVV10", "program": "dft", "known_error": "In our tests of HSE06 on 19 crystals without moments, the electronic permittivity was typically 2% from the measured one, and at worst 35% too low, but no tested crystal had Pa or a heavier actinide."}, "notes": ["The indices and the reflectance, at normal incidence, hold well below the gap and above the vibrations, and the polarisability is by Clausius and Mossotti's relation. A single permittivity is a mean over directions, and the single index and the reflectance follow from the mean electronic permittivity. The principal indices are listed lowest first, and the birefringence is their spread.", "Tensors have x along a and y in the plane of a and b, and a Born tensor is that of the atom at its site's listed position, with a row for each direction of the field. An element's sites are numbered in the structure's order.", "The structure's stability wasn't tested in HSE06.", "The values leave out spin–orbit coupling.", "The remaining notes are on the crystal's structure and ground state.", "Where empty 5f levels set the gap, that in r²SCAN+rVV10 can be far narrower than a hybrid functional's, and we haven't tested it against measurement.", "With spin–orbit coupling a gap in r²SCAN+rVV10 is usually too narrow, so it needn't be nearer the real one than the gap without."], "structure": {"cell": {"a": 6.372, "b": 9.68, "c": 9.862, "beta": 104.24}, "sites": [["Cs", "4e", 0.3258, 0.1186, 0.6628], ["U", "2a", 0, 0, 0], ["O", "4e", 0.2134, 0.1002, 0.963], ["Br", "4e", 0.1571, 0.0602, 0.2869], ["Br", "4e", 0.2576, 0.7404, 0.5279]], "relaxed_in": "r²SCAN+rVV10", "starting_structure": "a measured one from the Crystallography Open Database"}, "values": {"electronic_permittivity": 2.95, "refractive_index": 1.72, "principal_refractive_indices": [1.665, 1.734, 1.75], "birefringence": 0.085, "reflectance_below_the_gap": 0.07, "electronic_polarisability_Å3_per_formula_unit": 27.7, "electronic_permittivity_tensor": [[2.8, 0, 0.08], [0, 3.01, 0], [0.08, 0, 3.04]], "born_charges_e": [{"site": "Cs", "mean": 1.38, "tensor": [[1.42, 0, 0], [-0.02, 1.34, -0.08], [0.04, -0.05, 1.37]]}, {"site": "U", "mean": 4.2, "tensor": [[4.09, 0.08, 0], [0.13, 4.37, -0.04], [-0.19, -0.15, 4.13]]}, {"site": "O", "mean": -1.24, "tensor": [[-1.71, -0.77, 0.32], [-0.78, -1.19, 0.18], [0.4, 0.24, -0.8]]}, {"site": "Br1", "mean": -1.11, "tensor": [[-0.7, -0.07, -0.15], [-0.06, -0.73, -0.21], [-0.2, -0.21, -1.91]]}, {"site": "Br2", "mean": -1.13, "tensor": [[-1.05, -0.66, -0.17], [-0.69, -1.61, -0.09], [-0.14, -0.07, -0.72]]}]}, "ground_state": {"method": "r²SCAN+rVV10", "program": "dft", "energy_above_hull_meV_per_atom": 0, "magnetic_order": "none"}, "run_times": {"this_property": ["HSE06 single point (18 atoms, 12 k-points): 2.3 min on 16 vCPUs (AMD EPYC).", "HSE06 DFPT permittivity and Born charges with their ground state (18 atoms, 12 k-points): 13 min on 32 vCPUs (AMD EPYC).", "Together these used 7.6 vCPU-hours."]}}